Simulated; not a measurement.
{"formula": "CaInAlS4", "space_group": "Cmcm", "property": "large polarons", "method": {"name": "r²SCAN, by Fröhlich's model and Feynman's solution of it, from the band masses, the Born charges and the vibrations at Γ", "program": "dft", "known_error": "In our tests on six simple semiconductors and halides, the electrons' coupling lay within 20% of the value that follows from measurements in five (listed by Devreese, arXiv:cond-mat/0004497) and was half of it in CuCl (whose measured phonon we took from memory), and holes, edges of d or f bands and compounds of Pb, Bi or Po weren't tested."}, "notes": ["Spin–orbit coupling is left out. Where an edge is made of the levels of In, other than s levels, it can change that carrier's mass severalfold, and the other values change with the mass.", "Masses are in electron masses, at the polar phonons' energy from each band edge, and α is the Fröhlich coupling. The model leaves out short-range forces, which can trap a carrier whatever its α.", "The remaining notes are on the crystal's structure and ground state.", "The gap in r²SCAN is typically 20 to 30% too narrow, by our tests."], "values": {"electron_frohlich_coupling": 1.38, "electron_polaron_binding_meV": 45, "electron_polaron_mass_m_e": 0.4, "hole_frohlich_coupling": 3.21, "hole_polaron_binding_meV": 118, "hole_polaron_mass_m_e": 4.9, "mean_longitudinal_polar_phonon_meV": 33}, "structure": {"cell": {"a": 7.555, "b": 11.586, "c": 7.733}, "sites": [["Ca", "4a", 0, 0, 0], ["In", "4c", 0, 0.3543, 0.25], ["Al", "4c", 0, 0.6413, 0.25], ["S", "8f", 0, 0.242, 0.5186], ["S", "8g", 0.2287, 0.5123, 0.25]], "relaxed_in": "r²SCAN", "starting_structure": "a calculated one from the Alexandria database"}, "ground_state": {"method": "r²SCAN", "program": "dft", "energy_above_hull_meV_per_atom": 35, "magnetic_order": "none"}, "notes_on_the_results": {"notes": ["ε∞ is 4.68 and ε₀ is 9.86, and 1/ε∞ − 1/ε₀, as a mean over directions, is 0.111. The longitudinal polar modes that screen most lie between 10 and 61 meV. One mean stands for them only roughly.", "Electrons, at Γ: the conductivity mass is 0.31, and α uses ⟨√m⟩² = 0.32. Summed over the polar modes, α is 1.38, and with a mean phonon of 32 meV the length √(ħ/2mω) is 19.2 Å. The polaron is bound by 45.4 meV, and its mass is 0.40.", "Holes, at Γ: the conductivity mass is 1.4, and α uses ⟨√m⟩² = 2.3. Summed over the polar modes, α is 3.21, and with a mean phonon of 35 meV the length √(ħ/2mω) is 6.9 Å. The polaron is bound by 118 meV, and its mass is 4.9. With the band's anisotropy, the coupling adds to the polaron's mass, to first order, as α = 5.47 would in a round band. By direction and band, the masses run from about 0.57 to 30 or more, so one mass stands for them only roughly. At 0.54 Å⁻¹ from this edge the band is still within 0.03 eV of it, so these carriers' values are rough.", "Each band within 0.12 eV of an edge is calculated out to 0.4 Å⁻¹ from it, and interpolated smoothly between the calculated directions. The conductivity mass is from the carriers' mean squared speed in those bands, by Boltzmann's weights. Their kT is set to two fifths of the phonons' energy, so that a parabolic band's current would be carried at that energy.", "For the coupling and the range of masses, a band is taken as a parabola in each direction, which understates α and the polaron's mass where it flattens further out. Where it doesn't reach the phonons' energy, the parabola is fitted where it comes nearest to that, and is rough. In the coupling, a split-off band counts by its Boltzmann factor at 300 K, or is left out if it's over 0.04 eV away and flat in some direction. A polaron's mass is the conductivity mass times the factor that Feynman's whole solution gives for the ellipsoid that best fits its band."]}, "run_times": {"this_property": ["r²SCAN DFPT Γ-point phonons, permittivity and Born charges with their ground state (14 atoms, 48 k-points, further k-points of its own for the field's response): 45 s on 16 vCPUs (AMD EPYC).", "r²SCAN single point with band energies (14 atoms, 36 k-points, bands at 56 k-points): 9 s on 16 vCPUs (AMD EPYC).", "r²SCAN single point with band energies (14 atoms, 36 k-points, bands at 169 k-points): 85 s on 4 vCPUs (Intel Xeon).", "Together these used 20 vCPU-minutes."]}}